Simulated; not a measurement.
{"formula": "LiCuSbO4", "space_group": "Imma", "property": "Mössbauer parameters", "of": {"nucleus": "121Sb"}, "method": {"name": "r²SCAN", "program": "dft", "known_error": "In our tests its isomer shifts missed 16 measured ones by 0.5 mm/s on average, and its quadrupole couplings missed 83 measured ones of various elements, three of them Sb's, by 10% in the median."}, "notes": ["The parameters are for atoms at rest. Velocities are for the γ ray of 37.13 keV. They are calculated without the U, on the structure and in the magnetic order that r²SCAN+U gave. The coupling is eQVzz, for the ground level's tabulated quadrupole moment Q of −543 mb (Stone, IAEA, INDC(NDS)-0833, 2021).", "The hyperfine field rests on the calculated magnetic order, leaves out its orbital and dipolar parts, and isn't given as a value. At Sb in Pd₂MnSb it was 15% too large (Phys. Rev. C 13, OSTI 7362589).", "The isomer shift is against InSb, from the density at the nucleus by a straight line that is fitted to the measured shifts of 16 sites. In our tests that line put InSb itself at +0.47 mm/s, and not at zero. How well it ranks similar crystals hasn't been tested.", "Spin–orbit coupling is left out, which can move the gradients at and beside Sb. In our tests it moved some heavy elements' by next to nothing, and Bi's in Bi₂Se₃ by over half.", "The gradients are those of the magnetic state, whose order, uneven filling of the orbitals or slight distortion can give a site a gradient or an asymmetry that the structure's symmetry forbids.", "The remaining notes are on the crystal's structure and ground state.", "In our tests on ten oxides and oxychlorides of divalent Cu, the gap in r²SCAN with a U missed measured ones by 0.4 eV on average, and was from 1.0 too narrow to 0.4 too wide.", "r²SCAN+U can choose the wrong magnetic order, or give one to a crystal that really has none."], "caution": "The crystal's structure or ground state is in some doubt; see the notes after the results.", "structure": {"cell": {"a": 5.74, "b": 6.044, "c": 9.181}, "sites": [["Li", "4e", 0, 0.25, 0.6555], ["Cu", "4c", 0.25, 0.25, 0.25], ["Sb", "4a", 0, 0, 0], ["O", "8h", 0, 0.0284, 0.2149], ["O", "8i", 0.2315, 0.25, 0.987]], "relaxed_in": "r²SCAN+U (U = 3 eV on Cu)", "starting_structure": "a calculated one from the Materials Project"}, "values": {"sites": {"Sb": {"isomer_shift_mm_per_s": 7.38, "quadrupole_coupling_mm_per_s": -4.32, "Vzz_1e21_V_per_m2": 9.85, "asymmetry": 0.52, "Vzz_axis": "along a", "contact_hyperfine_field_T": null}}}, "ground_state": {"method": "r²SCAN+U", "program": "dft", "energy_above_hull_meV_per_atom": 26, "magnetic_order": "ferromagnetic", "kind_of_order_is_decided_in_this_method": false}, "notes_on_the_results": {"notes": ["At Sb the calculation gives a contact hyperfine field of −7.6 T, counted as positive along the crystal's net spin moment.", "By Löwdin's projections, Sb's valence shell holds 1.02 s and 1.80 p electrons, of which the p orbital along the axis of Vzz holds 0.58 electrons, and the two across it 0.61 each on average. These counts move charge from anions to cations, so they compare only between sites with like neighbours, and to about 0.03 electron. In our tests an imbalance of under 0.2 electron followed the gradient poorly. In a few test crystals an s electron was worth about −19 mm/s of shift, and a p electron +1.", "The remaining notes are on the crystal's structure and ground state.", "Another structure of this formula, one from the Materials Project in space group Cmc2_1, lies 18 meV per atom below the crystal.", "The magnetic order is undecided, since the lowest states are too close to rank with confidence.", "The electrons with a U may settle in several states, and this is the lowest that a search found in this cell."]}, "run_times": {"this_property": ["r²SCAN single point (14 atoms, 72 k-points, spin-polarised): 29 s on 4 vCPUs (Intel Xeon).", "r²SCAN single point, 2 runs (14 atoms, 245 k-points, spin-polarised): 16 to 17 s each on 16 vCPUs (Intel Xeon).", "r²SCAN single point with electric field gradients (14 atoms, 245 k-points, spin-polarised): 25 s on 16 vCPUs (Intel Xeon).", "Together these used 17 vCPU-minutes."]}}